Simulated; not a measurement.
{"series": "The ions of HfCp₄₋ₙ(NH2)ₙ, in the gas", "what_changes": "the number of Cp ligands that NH2 replaces, n", "about": "These values are gathered from the members' own records, and the series may have further members that aren't given here. A pair of members is compared in the methods that have both. The methods disagree on it if two put it in opposite orders, each by more than any stated margin, and it's otherwise too close to tell if one is within that margin. Signs are counted likewise. A percentage is null where the mean size is within the margin. Agreement between methods doesn't show that they're right.", "quantities": [{"quantity": "the vertical ionisation energy, in eV", "methods_and_checks": ["Single points in PySCF, in a triple-zeta basis with diffuse functions (quadruple zeta for CCSD(T)), on ωB97X-D3(BJ) structures, with a shared spin–orbit shift and, unless the value is vertical, zero-point energy. A member may never have been made. The check that follows covers only the members that are marked as within it. On 24 measured vertical ionisation energies of transition metals' compounds (d⁰ and d¹⁰ halides and oxides, metallocenes and two carbonyls), ωB97M-V is off by a mean of 0.22 eV (2.3%), which passes the limit of 5% that was set beforehand, as do its trends."], "members": [{"member": "HfCp2(NH2)2", "ωB97M-V": 7.59, "PBE0-D3(BJ)": 7.19, "r²SCAN-D4": 7.02, "B2GP-PLYP-D3(BJ)": 7.43}, {"member": "HfCp(NH2)3", "ωB97M-V": 8.6, "PBE0-D3(BJ)": 8.17, "r²SCAN-D4": 7.94, "B2GP-PLYP-D3(BJ)": 8.58}, {"member": "Hf(NH2)4", "ωB97M-V": 9.04, "PBE0-D3(BJ)": 8.51, "r²SCAN-D4": 8.16, "B2GP-PLYP-D3(BJ)": 8.9, "CCSD(T)": 9.06}], "agreement": {"margin": 0.05, "all methods": {"on_each_member's_sign": {"agree": 3, "disagree": 0}, "on_each_pair's_order": {"agree": 3, "disagree": 0}}, "PBE0-D3(BJ) against ωB97M-V": {"on_each_member's_sign": {"agree": 3, "disagree": 0}, "on_each_pair's_order": {"agree": 3, "disagree": 0}, "mean_difference": -0.453, "mean_absolute_difference_as_percent_of_the_mean_size": 5.4, "mean_absolute_difference_in_changes_between_members_as_percent_of_their_mean_size": 9.0}, "r²SCAN-D4 against ωB97M-V": {"on_each_member's_sign": {"agree": 3, "disagree": 0}, "on_each_pair's_order": {"agree": 3, "disagree": 0}, "mean_difference": -0.703, "mean_absolute_difference_as_percent_of_the_mean_size": 8.4, "mean_absolute_difference_in_changes_between_members_as_percent_of_their_mean_size": 21.4}, "B2GP-PLYP-D3(BJ) against ωB97M-V": {"on_each_member's_sign": {"agree": 3, "disagree": 0}, "on_each_pair's_order": {"agree": 3, "disagree": 0}, "mean_difference": -0.107, "mean_absolute_difference_as_percent_of_the_mean_size": 1.3, "mean_absolute_difference_in_changes_between_members_as_percent_of_their_mean_size": 9.7}}}, {"quantity": "the adiabatic ionisation energy, in eV", "methods_and_checks": ["Single points in PySCF, in a triple-zeta basis with diffuse functions (quadruple zeta for CCSD(T)), on ωB97X-D3(BJ) structures, with a shared spin–orbit shift and, unless the value is vertical, zero-point energy. A member may never have been made. Each ion has the lowest form that any start reached. Other isomers weren't searched for, and may lie lower. The check that follows covers only the members that are marked as within it. On 23 measured adiabatic ionisation energies of transition metals' compounds (small oxides, carbonyls, Cp compounds and three monofluorides), ωB97M-V is off by a mean of 0.22 eV (2.9%), which passes the limit of 5% that was set beforehand, as do its trends."], "members": [{"member": "HfCp2(NH2)2", "ωB97M-V": 7.27, "PBE0-D3(BJ)": 6.99, "r²SCAN-D4": 6.93, "B2GP-PLYP-D3(BJ)": 7.18}, {"member": "HfCp(NH2)3", "ωB97M-V": 7.92, "PBE0-D3(BJ)": 7.63, "r²SCAN-D4": 7.54, "B2GP-PLYP-D3(BJ)": 7.85}, {"member": "Hf(NH2)4", "ωB97M-V": 8.31, "PBE0-D3(BJ)": 8.03, "r²SCAN-D4": 7.88, "B2GP-PLYP-D3(BJ)": 8.26, "CCSD(T)": 8.33}], "agreement": {"margin": 0.05, "all methods": {"on_each_member's_sign": {"agree": 3, "disagree": 0}, "on_each_pair's_order": {"agree": 3, "disagree": 0}}, "PBE0-D3(BJ) against ωB97M-V": {"on_each_member's_sign": {"agree": 3, "disagree": 0}, "on_each_pair's_order": {"agree": 3, "disagree": 0}, "mean_difference": -0.283, "mean_absolute_difference_as_percent_of_the_mean_size": 3.6, "mean_absolute_difference_in_changes_between_members_as_percent_of_their_mean_size": 1.0}, "r²SCAN-D4 against ωB97M-V": {"on_each_member's_sign": {"agree": 3, "disagree": 0}, "on_each_pair's_order": {"agree": 3, "disagree": 0}, "mean_difference": -0.383, "mean_absolute_difference_as_percent_of_the_mean_size": 4.9, "mean_absolute_difference_in_changes_between_members_as_percent_of_their_mean_size": 8.7}, "B2GP-PLYP-D3(BJ) against ωB97M-V": {"on_each_member's_sign": {"agree": 3, "disagree": 0}, "on_each_pair's_order": {"agree": 3, "disagree": 0}, "mean_difference": -0.07, "mean_absolute_difference_as_percent_of_the_mean_size": 0.9, "mean_absolute_difference_in_changes_between_members_as_percent_of_their_mean_size": 3.8}}}, {"quantity": "the adiabatic electron affinity, in eV", "methods_and_checks": ["Single points in PySCF, in a triple-zeta basis with diffuse functions (quadruple zeta for CCSD(T)), on ωB97X-D3(BJ) structures, with a shared spin–orbit shift and, unless the value is vertical, zero-point energy. A member may never have been made. Each ion has the lowest form that any start reached. Other isomers weren't searched for, and may lie lower. The check that follows covers only the members that are marked as within it. On 36 measured adiabatic electron affinities of transition metals' compounds (mostly oxides and carbonyls, with only two halides), ωB97M-V is off by a mean of 0.20 eV (9.8%), which passes the limit of 12% that was set beforehand, as do its trends."], "members": [{"member": "HfCp2(NH2)2", "note": "In ωB97M-V the anion lies above the neutral and a free electron, so it's at best metastable. HfCp2(NH2)2⁻ holds its electron so weakly that more diffuse functions might bind it markedly more.", "ωB97M-V": -0.69, "PBE0-D3(BJ)": -0.62, "r²SCAN-D4": -0.57, "B2GP-PLYP-D3(BJ)": -0.7}, {"member": "HfCp(NH2)3", "note": "In ωB97M-V the anion lies above the neutral and a free electron, so it's at best metastable.", "ωB97M-V": -0.84, "PBE0-D3(BJ)": -0.79, "r²SCAN-D4": -0.71, "B2GP-PLYP-D3(BJ)": -0.8}, {"member": "Hf(NH2)4", "note": "No form of Hf(NH2)4⁻ was found that holds its electron and lies less than 1 eV above Hf(NH2)4, in ωB97X-D3(BJ) and without zero-point energy."}], "agreement": {"margin": 0.05, "all methods": {"on_each_member's_sign": {"agree": 2, "disagree": 0}, "on_each_pair's_order": {"agree": 1, "disagree": 0}}, "PBE0-D3(BJ) against ωB97M-V": {"on_each_member's_sign": {"agree": 2, "disagree": 0}, "on_each_pair's_order": {"agree": 1, "disagree": 0}, "mean_difference": 0.06, "mean_absolute_difference_as_percent_of_the_mean_size": 7.8, "mean_absolute_difference_in_changes_between_members_as_percent_of_their_mean_size": 13.3}, "r²SCAN-D4 against ωB97M-V": {"on_each_member's_sign": {"agree": 2, "disagree": 0}, "on_each_pair's_order": {"agree": 1, "disagree": 0}, "mean_difference": 0.125, "mean_absolute_difference_as_percent_of_the_mean_size": 16.3, "mean_absolute_difference_in_changes_between_members_as_percent_of_their_mean_size": 6.7}, "B2GP-PLYP-D3(BJ) against ωB97M-V": {"on_each_member's_sign": {"agree": 2, "disagree": 0}, "on_each_pair's_order": {"agree": 1, "disagree": 0}, "mean_difference": 0.015, "mean_absolute_difference_as_percent_of_the_mean_size": 3.3, "mean_absolute_difference_in_changes_between_members_as_percent_of_their_mean_size": 33.3}}}, {"quantity": "the peak of the total cross section for ionisation by electrons, in Å²", "methods_and_checks": ["The binary-encounter-Bethe (BEB) model, on PySCF's Hartree–Fock orbitals with its threshold moved to DFT's ionisation energy, or on G₀W₀'s levels from ωB97X-D3(BJ). Both have core potentials beyond Ne. On 1 measured peak cross section of a transition metal's compound, BEB on Hartree–Fock's levels is off by 0.30 Å² (2.0%), but that is too few to judge."], "members": [{"member": "HfCp2(NH2)2", "BEB on Hartree–Fock's levels": 31.1, "BEB on G₀W₀'s levels": 35.7}, {"member": "HfCp(NH2)3", "BEB on Hartree–Fock's levels": 22.6, "BEB on G₀W₀'s levels": 26.1}, {"member": "Hf(NH2)4", "BEB on Hartree–Fock's levels": 15.0, "BEB on G₀W₀'s levels": 16.9}], "agreement": {"BEB on G₀W₀'s levels against BEB on Hartree–Fock's levels": {"on_each_member's_sign": {"agree": 3, "disagree": 0}, "on_each_pair's_order": {"agree": 3, "disagree": 0}, "mean_difference": 3.33, "mean_absolute_difference_as_percent_of_the_mean_size": 14.6, "mean_absolute_difference_in_changes_between_members_as_percent_of_their_mean_size": 16.8}}}, {"quantity": "the mean static electronic polarisability, in Å³", "methods_and_checks": ["ωB97M-V without its VV10 term, in PySCF, with all electrons in x2c-TZVPPall and diffuse functions. The polarisability is the electronic part alone, from the dipole in small static fields. The check that follows covers only the members that are marked as within it. On 16 measured polarisabilities (of hydrides, halides, three metallocenes and OsO4), ωB97M-V is off by a mean of 0.31 Å³ (3.6%), which passes the limit of 6% that was set beforehand, as do its trends."], "members": [{"member": "HfCp2(NH2)2", "ωB97M-V": 23.3}, {"member": "HfCp(NH2)3", "ωB97M-V": 17.7}, {"member": "Hf(NH2)4", "ωB97M-V": 11.9}]}]}